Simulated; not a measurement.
{"series": "Core levels after a step on bare Al(111): HY dissociates at a bond to H", "what_changes": "the molecule HY", "about": "These values are gathered from the members' own records, and the series may have further members that aren't given here. A pair of members is compared in the methods that have both. The methods disagree on it if two put it in opposite orders, each by more than any stated margin, and it's otherwise too close to tell if one is within that margin. Signs are counted likewise. A percentage is null where the mean size is within the margin. Agreement between methods doesn't show that they're right.", "quantities": [{"quantity": "shift from the substrate's own line, of a surface atom that the species has changed, in eV", "methods_and_checks": ["Plane-wave PAW DFT in VASP 6.6.1, as the difference of total energies with and without a core hole, corrected on a surface for the hole's periodic images. Each functional takes the same structure, which r²SCAN+rVV10 in our DFT code relaxed, mostly from a learned potential's proposal. Each element's binding energies are tied to one measured line, so the functionals' agreement on their size shows little, and it's their changes between members that test them. The runs have a frozen core, and on our test molecules r²SCAN's 2p shifts of Al, Si, P and S were on average 6 to 7% larger than all-electron PySCF's, by up to 0.6 eV, and some metals' were off by as large a share or more. A small shift whose initial- and final-state parts nearly cancel can be off by a larger one. A member with unlike atoms of an element gives the sort that its note names. Unless the quantity names an element, that atom can be of another element from one member to the next, as the one that binds comes first. Outside metals each face has its own zero, its vacuum level, so a change of binding energy between faces includes that of their potentials, and spectra wouldn't show it as it stands. Members can differ in their site and coverage, and their own records have the known errors."], "members": [{"member": "H₂", "note": "2p3/2 of surface Al bonded to H and 9 Al; its sort is unchecked against measurements", "r²SCAN": 0.11, "RPBE": 0.14, "PBEsol": 0.15}, {"member": "H₂O", "note": "2p3/2 of surface Al bonded to 8 Al, and to O of the species; its sort is unchecked against measurements", "r²SCAN": 0.54, "RPBE": 0.55, "PBEsol": 0.55}, {"member": "NH₃", "note": "2p3/2 of surface Al bonded to 9 Al, and to N of the species; its sort is unchecked against measurements", "r²SCAN": 0.4, "RPBE": 0.41, "PBEsol": 0.41}, {"member": "N₂H₄", "note": "2p3/2 of surface Al bonded to 8 Al, and to N of the species; its sort is unchecked against measurements", "r²SCAN": 0.35, "RPBE": 0.37, "PBEsol": 0.37}], "agreement": {"margin": 0.1, "all methods": {"on_each_member's_sign": {"agree": 4, "disagree": 0}, "on_each_pair's_order": {"agree": 5, "disagree": 0, "too_close_to_tell": 1}}, "RPBE against r²SCAN": {"on_each_member's_sign": {"agree": 4, "disagree": 0}, "on_each_pair's_order": {"agree": 5, "disagree": 0, "too_close_to_tell": 1}, "mean_difference": 0.0175, "mean_absolute_difference_as_percent_of_the_mean_size": 5.0, "mean_absolute_difference_in_changes_between_members_as_percent_of_their_mean_size": 5.2}, "PBEsol against r²SCAN": {"on_each_member's_sign": {"agree": 4, "disagree": 0}, "on_each_pair's_order": {"agree": 5, "disagree": 0, "too_close_to_tell": 1}, "mean_difference": 0.02, "mean_absolute_difference_as_percent_of_the_mean_size": 5.7, "mean_absolute_difference_in_changes_between_members_as_percent_of_their_mean_size": 7.5}}}, {"quantity": "N 1s binding energy from the Fermi level, in eV", "methods_and_checks": ["Plane-wave PAW DFT in VASP 6.6.1, as the difference of total energies with and without a core hole, corrected on a surface for the hole's periodic images. Each functional takes the same structure, which r²SCAN+rVV10 in our DFT code relaxed, mostly from a learned potential's proposal. Each element's binding energies are tied to one measured line, so the functionals' agreement on their size shows little, and it's their changes between members that test them. The runs have a frozen core, and on our test molecules r²SCAN's 2p shifts of Al, Si, P and S were on average 6 to 7% larger than all-electron PySCF's, by up to 0.6 eV, and some metals' were off by as large a share or more. A small shift whose initial- and final-state parts nearly cancel can be off by a larger one. A member with unlike atoms of an element gives the sort that its note names. Unless the quantity names an element, that atom can be of another element from one member to the next, as the one that binds comes first. Outside metals each face has its own zero, its vacuum level, so a change of binding energy between faces includes that of their potentials, and spectra wouldn't show it as it stands. Members can differ in their site and coverage, and their own records have the known errors."], "members": [{"member": "NH₃", "note": "1s of N in NH2, bonded to 2 H, and to 2 Al of the surface; its sort is unchecked against measurements", "r²SCAN": 398.57, "RPBE": 398.53, "PBEsol": 398.63}, {"member": "N₂H₄", "note": "1s of N in H3N2, bonded to H and N, and to 2 Al of the surface; its sort is unchecked against measurements", "r²SCAN": 399.95, "RPBE": 399.86, "PBEsol": 400.0}], "agreement": {"margin": 0.1, "all methods": {"on_each_member's_sign": {"agree": 2, "disagree": 0}, "on_each_pair's_order": {"agree": 1, "disagree": 0}}, "RPBE against r²SCAN": {"on_each_member's_sign": {"agree": 2, "disagree": 0}, "on_each_pair's_order": {"agree": 1, "disagree": 0}, "mean_difference": -0.065, "mean_absolute_difference_as_percent_of_the_mean_size": 0.0, "mean_absolute_difference_in_changes_between_members_as_percent_of_their_mean_size": 3.6}, "PBEsol against r²SCAN": {"on_each_member's_sign": {"agree": 2, "disagree": 0}, "on_each_pair's_order": {"agree": 1, "disagree": 0}, "mean_difference": 0.055, "mean_absolute_difference_as_percent_of_the_mean_size": 0.0, "mean_absolute_difference_in_changes_between_members_as_percent_of_their_mean_size": 0.7}}}]}